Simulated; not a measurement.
{"formula": "CrTe2", "space_group": "P-3m1", "property": "relaxed structure and ground state", "method": {"name": "optB86b-vdW", "program": "VASP 6.6.1", "in_general": "The crystal is relaxed with density functional theory in VASP, a plane-wave PAW code, using optB86b-vdW, a nonlocal van der Waals functional, with spin. DFT starts from a learned potential's guess (PET-MAD or PET-OMat) where that lies near the starting structure, and from the starting structure too where the guess goes far. A few collinear magnetic orders are tried wherever a moment survives, and the relaxation keeps the starting symmetry unless such an order lowers it. All this is at 0 K, for perfectly ordered crystals, without zero-point energy, spin–orbit coupling or a Hubbard U. VASP gives the energies, forces and stresses, and our own optimiser moves the atoms and the cell, with the stress corrected for the finite cutoff.", "caveats": ["This functional's exchange is a GGA's, which makes a magnetic insulator's gap far too narrow, or closes it. In our test rev-vdW-DF2 gave NiCl₂ 1.0 eV, where HSE06 gave 4.2.", "The ground state's runs didn't search the filling of the open d or f shell, so a state of lower energy, perhaps with a gap, may have been missed."]}, "notes": ["This functional's exchange is a GGA's, which makes a magnetic insulator's gap far too narrow, or closes it. In our test rev-vdW-DF2 gave NiCl₂ 1.0 eV, where HSE06 gave 4.2."], "structure": {"cell": {"a": 3.8, "c": 6.069}, "sites": [["Cr", "1a", 0, 0, 0], ["Te", "2d", "1/3", "2/3", 0.2556]], "relaxed_in": "optB86b-vdW", "starting_structure": "a calculated one from the Materials Project", "before_relaxation": {"space_group": "P-3m1", "cell": {"a": 3.863, "c": 6.2}, "sites": [["Cr", "1a", 0, 0, 0], ["Te", "2d", "1/3", "2/3", 0.2479]]}}, "values": {"volume_Å3_per_atom": 25.3, "density_g_per_cm3": 6.72, "formation_energy_eV_per_atom": -0.172, "band_gap_eV": 0.0, "magnetic_order": "ferromagnetic", "net_spin_moment_μB_per_formula_unit": 2.45, "largest_atomic_spin_moment_μB": 2.68}, "notes_on_the_results": {"notes": ["Relaxed CrTe₂: space group P-3m1, 3 atoms in the primitive cell, 25.30 Å³ per atom, 6.72 g/cm³", "Neighbours: Cr has 6 Te at 2.69 Å [CrTe₆ octahedron]. Te has 3 Cr at 2.69 Å. The shortest Cr–Cr distance is 3.80 Å.", "The strongest bonds, judged by their lengths, form layers, and the shortest contact between those is Te–Te at 3.69 Å.", "Formation energy: −0.172 eV per atom, from antiferromagnetic bcc Cr (space group Im-3m) and trigonal Te (space group P3_121).", "Magnetism: ferromagnetic, with a net moment of 2.45 μB per formula unit (μ₀M = 0.376 T). The moments within atomic spheres, whose radii are about 0.4 of each atom's shortest bond and so grow with it, are Cr 2.68, Te −0.14 μB.", "This is the lowest state found from eight collinear starts. On the structure relaxed from parallel spins, rougher runs with fewer k-points give the states these energies in meV per Cr, by the share of Cr–Cr pairs that are opposed: parallel, 0; none at 3.78 Å, half at 6.10 Å and none at 6.56 Å, +9.4; none at 3.78 Å, all at 6.10 Å and none at 6.56 Å, +20; 2/3 at 3.78 Å, none at 6.10 Å and 1/3 at 6.56 Å, +65. With each relaxed and with the full k-points, the best other state lies 5.8 meV per Cr higher. The list leaves out further states, from +68 up.", "Band gap (optB86b-vdW): none, so it is a metal. The density of states at the Fermi level, averaged over about 0.1 eV, is 0.51 per eV per atom. Its spin polarisation is 46%, in favour of the majority spin."]}, "run_times": {"this_calculation": ["VASP, optB86b-vdW single point, 11 runs (light settings): from 26 s (3 atoms, 450 k-points, spin-polarised) to 5.1 min (12 atoms, 144 k-points, spin-polarised) on 16 vCPUs, summing to 20 min.", "The learned potential PET-OMat, finite-difference Hessian to precondition DFT's relaxation, 7 runs: from 8 s to 10 s (both of those: 3 atoms) on 4 vCPUs (AMD EPYC), summing to 64 s.", "VASP, optB86b-vdW relaxation, 7 runs (spin-polarised): from 2.8 min (3 atoms, 288 k-points, 5 steps) to 19 min (12 atoms, 441 k-points, 3 steps) on 16 vCPUs, summing to 70 min.", "VASP, optB86b-vdW single point with band energies (3 atoms, 1,764 k-points, bands at 190 k-points, spin-polarised): 2.1 min on 16 vCPUs (Intel Xeon).", "Together these used 25 vCPU-hours."]}}